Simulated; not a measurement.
{"material": "amorphous Hf₉₂Si₈ oxynitride with 48% N", "family": "amorphous high-κ oxides", "design": {"base": "Hf", "second": "Si", "second_percent": 8, "third": null, "third_percent": 0, "fourth": null, "fourth_percent": 0, "nitrogen": 48}, "nominal_atomic_percent": {"Hf": 35.21, "N": 29.63, "O": 32.1, "Si": 3.06}, "method": "One cell of this glass, which learned potentials quenched from the melt and DFT then relaxed. One cell's values scatter about the glass's. Springs kept the hot anions from pairing. So fast a quench leaves more disorder than a real glass has, and the composition may really crystallise or unmix. VASP then calculated the cells in r²SCAN+rVV10 at one k-point, without spin. A cell counts as relaxed if no force is over 0.15 eV/Å. A learned potential proposes how the ions follow a strain or a field, and directions in which it slides are pinned. That can leave one cell's modulus a fifth too high. The moduli are Voigt's averages, an upper bound. Neighbours are counted within 1.32 times the cation's usual distance to its three nearest anions, and their means are over the cations. The mean bond length averages each kind of bond's median. The formation energy is from the elements' crystals and molecules, whose runs had their own cutoff and k-meshes, with no correction. The electrons' responses are plain r²SCAN's. The spectrum is of independent electrons on a finer mesh, with the empty bands raised by HSE06's shift. Tauc's line is fitted where α is 30,000 to 200,000 per cm, and no gap is given where it ends well below the cells' lowest transitions. The index is at 633 nm, from ε∞ in a finite field, with that spectrum's dispersion.", "check_against_measurements": {"summary": "Against measurements on dense films and bulk glasses of oxides and oxynitrides, this method's mean error, and its root-mean-square error in a change, were: density 1% low and 5% (45 cases); Young's modulus 18% low and 21% (29 cases); index 1% high and 3% (34 cases); dielectric constant κ 3% low and 37% (76 cases); Tauc gap 13% low and 23% (31 cases, and 1 with no value). Over amorphous materials of all sorts, they were 1% high and 2% for 50 bond lengths, and 1% high and 13% for 53 coordination numbers. No formation energy or thermal conductivity was compared.", "properties": {"density": {"bar": "met", "least_change_taken_as_resolved": "12%"}, "Young's modulus": {"bar": "missed, with an error in a change of 21% (23% among films), against a bar of 11% and 64% for predicting no change", "least_change_taken_as_resolved": "26%"}, "refractive index": {"bar": "missed, with an error in a change of 4.1% among films, against a bar of 3.5% and 19% for predicting no change", "least_change_taken_as_resolved": "7%"}, "dielectric constant κ": {"bar": "missed, with an error in a change of 37% (45% among films), against a bar of 15% and 90% for predicting no change", "least_change_taken_as_resolved": "57%"}, "Tauc gap": {"bar": "missed, with an error in a change of 23%, against a bar of 9% and 39% for predicting no change", "least_change_taken_as_resolved": "26%"}, "mean bond length": {"bar": "missed, with an error in a change of 2.7% among films, against a bar of 2% and 22% for predicting no change", "least_change_taken_as_resolved": "4%"}, "mean coordination number": {"bar": "missed, with an error in a change of 13% (15% among films), against a bar of 10% and 69% for predicting no change", "least_change_taken_as_resolved": "17%"}}}, "atoms_in_the_cell": {"Hf": 36, "N": 30, "O": 33, "Si": 3}, "density_g_per_cm3": 9.543, "youngs_modulus_gpa": 175.352, "mean_coordination": 5.846, "mean_bond_length_angstrom": 2.123, "formation_energy_ev_per_atom": -2.677, "bulk_modulus_gpa": 153.565, "shear_modulus_gpa": 66.944, "failures": [], "structure_from_the_learned_potential": {"cubic_cell_side_angstrom": 10.918, "positions_angstrom": {"Hf": [[0.096, 2.104, 2.738], [10.619, 7.534, 5.795], [7.601, 7.713, 4.949], [2.93, 7.133, 10.202], [10.439, 7.85, 0.596], [4.908, 4.656, 1.038], [5.576, 1.277, 0.574], [3.088, 0.341, 3.561], [2.22, 1.242, 0.401], [2.505, 5.488, 6.42], [5.433, 6.482, 7.3], [1.43, 4.412, 0.961], [0.931, 9.583, 8.705], [7.472, 5.919, 9.774], [8.112, 4.727, 7.044], [7.603, 10.67, 2.597], [3.153, 4.08, 9.206], [0.654, 2.069, 8.757], [2.303, 7.561, 3.038], [0.113, 3.428, 6.098], [10.751, 10.003, 2.899], [8.863, 8.36, 8.488], [9.506, 0.158, 0.228], [5.741, 3.136, 7.627], [7.887, 2.164, 4.594], [9.46, 4.967, 3.426], [3.534, 8.524, 5.789], [0.266, 0.126, 5.841], [6.107, 4.875, 4.315], [7.431, 7.546, 1.573], [4.496, 9.388, 0.982], [0.137, 5.618, 8.554], [8.602, 0.717, 7.752], [3.213, 0.686, 7.376], [5.923, 10.711, 5.256], [5.589, 9.421, 8.807]], "N": [[2.179, 2.869, 2.275], [8.977, 6.18, 8.292], [1.962, 0.419, 9.267], [7.645, 2.591, 8.251], [9.266, 1.007, 3.212], [3.229, 5.249, 0.09], [9.681, 1.568, 9.6], [4.891, 3.036, 10.754], [6.879, 6.079, 5.954], [4.505, 4.372, 3.075], [0.701, 8.29, 2.212], [3.328, 9.26, 3.81], [2.297, 6.077, 8.541], [10.347, 10.501, 7.664], [6.388, 4.943, 8.407], [6.393, 3.39, 5.747], [6.364, 1.061, 3.623], [5.121, 10.74, 10.266], [3.763, 0.434, 1.574], [1.117, 0.584, 3.918], [10.078, 3.703, 8.118], [9.158, 9.371, 1.665], [8.534, 4.244, 10.484], [0.406, 0.573, 1.159], [0.11, 5.792, 10.7], [10.4, 3.84, 1.632], [9.189, 6.237, 1.656], [1.641, 3.011, 10.299], [9.413, 6.726, 4.458], [6.275, 9.219, 1.75]], "O": [[3.939, 0.75, 5.341], [5.018, 10.694, 7.326], [4.167, 8.155, 7.747], [6.762, 6.702, 3.316], [6.732, 7.671, 8.484], [4.629, 8.173, 10.202], [9.079, 4.005, 5.453], [2.014, 5.457, 2.8], [10.104, 9.446, 10.021], [5.593, 8.696, 5.588], [1.379, 1.638, 6.733], [7.38, 0.772, 6.135], [7.622, 10.108, 8.623], [3.934, 2.323, 8.185], [4.111, 6.503, 5.61], [7.544, 9.639, 4.325], [2.47, 4.0, 4.998], [0.363, 5.53, 6.355], [1.598, 3.824, 7.728], [3.373, 7.685, 1.39], [8.356, 7.686, 10.524], [9.794, 1.633, 5.98], [0.044, 7.775, 7.945], [7.654, 3.977, 3.336], [6.293, 6.094, 0.594], [1.822, 7.327, 5.278], [10.722, 9.334, 4.835], [7.613, 0.83, 0.72], [8.795, 8.378, 6.49], [2.062, 9.847, 6.808], [1.399, 8.385, 10.352], [4.184, 4.703, 7.396], [0.051, 3.628, 4.095]], "Si": [[2.841, 4.072, 3.379], [8.904, 3.084, 9.291], [9.68, 4.972, 0.596]]}}, "structure_relaxed_by_dft": {"cubic_cell_side_angstrom": 10.907, "positions_angstrom": {"Hf": [[0.076, 2.1, 2.743], [10.628, 7.503, 5.806], [7.617, 7.683, 4.938], [3.068, 7.19, 9.994], [10.485, 7.819, 0.608], [4.909, 4.691, 0.999], [5.58, 1.295, 0.572], [3.126, 0.428, 3.601], [2.226, 1.276, 0.427], [2.518, 5.481, 6.403], [5.475, 6.496, 7.235], [1.449, 4.479, 0.949], [0.909, 9.58, 8.702], [7.456, 5.952, 9.727], [8.129, 4.733, 7.008], [7.613, 10.672, 2.62], [3.16, 4.072, 9.181], [0.643, 2.113, 8.786], [2.413, 7.585, 3.074], [0.113, 3.406, 6.096], [10.811, 9.97, 2.891], [8.872, 8.386, 8.46], [9.501, 0.147, 0.219], [5.726, 3.132, 7.543], [7.825, 2.148, 4.642], [9.461, 4.932, 3.428], [3.522, 8.555, 5.933], [0.174, 0.094, 5.839], [6.121, 4.883, 4.248], [7.456, 7.554, 1.535], [4.537, 9.397, 0.986], [0.131, 5.607, 8.555], [8.537, 0.723, 7.73], [3.126, 0.743, 7.321], [5.844, 10.622, 5.234], [5.569, 9.4, 8.792]], "N": [[2.195, 2.881, 2.251], [8.978, 6.195, 8.243], [1.911, 0.463, 9.253], [7.617, 2.612, 8.224], [9.253, 1.028, 3.255], [3.256, 5.32, 0.02], [9.645, 1.561, 9.577], [4.875, 3.047, 10.743], [6.896, 6.032, 5.892], [4.498, 4.405, 3.024], [0.795, 8.283, 2.208], [3.431, 9.324, 3.961], [2.253, 6.004, 8.506], [10.229, 10.385, 7.64], [6.41, 4.952, 8.338], [6.391, 3.413, 5.685], [6.31, 1.027, 3.633], [5.118, 10.764, 10.214], [3.785, 0.447, 1.574], [1.132, 0.58, 3.94], [10.061, 3.692, 8.103], [9.189, 9.354, 1.687], [8.524, 4.265, 10.446], [0.409, 0.591, 1.157], [0.103, 5.787, 10.686], [10.406, 3.845, 1.629], [9.199, 6.245, 1.658], [1.651, 3.056, 10.311], [9.428, 6.684, 4.461], [6.303, 9.228, 1.773]], "O": [[3.919, 0.948, 5.364], [4.7, 10.394, 7.197], [4.001, 7.98, 7.974], [6.789, 6.696, 3.284], [6.728, 7.654, 8.45], [4.831, 8.167, 10.268], [9.079, 3.945, 5.422], [2.046, 5.496, 2.802], [10.133, 9.423, 10.044], [5.65, 8.551, 5.813], [1.268, 1.621, 6.717], [7.141, 0.791, 6.226], [7.565, 10.089, 8.599], [3.96, 2.29, 8.18], [4.091, 6.538, 5.602], [7.441, 9.618, 4.354], [2.494, 3.992, 4.98], [0.379, 5.496, 6.34], [1.608, 3.766, 7.71], [3.418, 7.721, 1.399], [8.37, 7.699, 10.493], [9.645, 1.57, 6.008], [0.061, 7.747, 7.946], [7.655, 3.94, 3.315], [6.338, 6.069, 0.586], [1.833, 7.366, 5.328], [10.685, 9.305, 4.809], [7.616, 0.82, 0.742], [8.794, 8.33, 6.461], [1.965, 9.866, 6.816], [1.487, 8.35, 10.284], [4.204, 4.696, 7.369], [0.085, 3.615, 4.1]], "Si": [[2.849, 4.08, 3.364], [8.87, 3.083, 9.273], [9.662, 4.968, 0.595]]}}, "run_times": ["melt and quench on the learned potential PET-MAD-S 1.6 (with VASP's single points, to correct its pressure), 6 runs (99 to 102 atoms): 6,364 to 9,422 s each on 4 vCPUs (AMD EPYC).", "r²SCAN+rVV10 relaxation in VASP, 6 runs (99 to 102 atoms): 285 to 1,475 s each on 16 vCPUs (AMD EPYC, Intel Xeon).", "r²SCAN response to a field in VASP, 4 runs (99 to 102 atoms): 1,009 to 1,511 s each on 16 vCPUs (AMD EPYC, Intel Xeon).", "r²SCAN+rVV10 force constants in VASP, 4 runs (99 to 102 atoms): 300 to 882 s each on 16 vCPUs (AMD EPYC).", "r²SCAN+rVV10 elastic constants in VASP, 6 runs (99 to 102 atoms): 784 to 1,303 s each on 16 vCPUs (AMD EPYC, Intel Xeon).", "HSE06 levels in VASP, 4 runs (99 to 102 atoms): 201 to 398 s each on 16 vCPUs (AMD EPYC, Intel Xeon).", "r²SCAN optical spectrum in VASP, 4 runs (99 to 102 atoms): 386 to 637 s each on 16 vCPUs (AMD EPYC, Intel Xeon)."]}